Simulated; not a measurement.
{"formula": "ScZrCoIr", "space_group": "F-43m", "property": "magnetic ground state among collinear orders", "method": {"name": "r²SCAN", "program": "dft", "known_error": "On metals of V to Ni other than oxides and halides in our tests, it told rightly whether a magnet has a net moment or is an antiferromagnet in 82 of 96, made strong magnets' net moments 14% too large on average, and gave moments to 13 of 22 that have no magnetic order. Its competing phases and elements may have used any of our builds. Put on one zero, their energies agreed within 0.13 meV per atom in nine of ten, but about one magnetic run in fifty ended in another state."}, "notes": ["The moments are spins alone, and a site's is that within a sphere whose radius is about 0.4 of its atom's shortest bond.", "The values with spin–orbit coupling rest on a further run, with no atom moved and the spins started along c. All the others leave it out.", "The polarisation is averaged over about 0.1 eV.", "Moments that are too large can reverse the polarisation's sign, as they do in iron.", "In our tests r²SCAN made most magnetic metals' net moments too large, a few by over half. A weak moment can be several times too large, and even a large one may not be real."], "caution": "Some of these results are doubtful; see the notes after them.", "structure": {"cell": {"a": 6.455}, "sites": [["Sc", "4a", 0, 0, 0], ["Zr", "4b", 0.5, 0.5, 0.5], ["Co", "4c", 0.25, 0.25, 0.25], ["Ir", "4d", 0.75, 0.75, 0.75]], "relaxed_in": "r²SCAN", "starting_structure": "a calculated one from the Alexandria database"}, "values": {"magnetic_order": "ferromagnetic", "kind_of_order_is_decided_in_this_method": true, "net_moment_μB_per_formula_unit": 1.05, "magnetisation_T": 0.18, "site_moments_μB": {"Sc": -0.13, "Zr": -0.16, "Co": 1.55, "Ir": 0.19}, "spin_polarisation_at_fermi_level_percent": 73, "with_spin_orbit": {"sizes_of_spin_moments_μB": {"Zr": 0.15, "Co": 1.55, "Ir": 0.18}, "net_spin_moment_μB_per_formula_unit": 1.07}, "without_it_on_the_same_k_points": {"sizes_of_spin_moments_μB": {"Zr": 0.16, "Co": 1.55, "Ir": 0.19}, "net_spin_moment_μB_per_formula_unit": 1.06}, "list_of_orders": [{"order": "parallel spins", "energy_meV_per_magnetic_atom": 0}, {"order": "spins opposed in 2/3 of the Co–Co pairs at 4.56 Å and none at 6.46 Å", "energy_meV_per_magnetic_atom": 37}, {"order": "spins opposed in 1/3 of the Co–Co pairs at 4.56 Å and 1/3 at 6.46 Å", "energy_meV_per_magnetic_atom": 75}, {"order": "spins opposed in 2/3 of the Co–Co pairs at 4.56 Å and 1/3 at 6.46 Å", "energy_meV_per_magnetic_atom": 95}]}, "ground_state": {"method": "r²SCAN", "program": "dft", "energy_above_hull_meV_per_atom": 0}, "notes_on_the_results": {"notes": ["By their coarse meshes of k-points, the list's energies can be several meV off.", "This is the lowest state found from six collinear starts. The list's distances and energies, per Co, are from rougher runs with fewer k-points, on the structure relaxed from parallel spins. With the two compared states relaxed and with the full k-points, the best other state lies 35 meV per Co higher. The list leaves out further states, from +169 up."]}}